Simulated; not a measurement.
{"formula": "MgHfNb2N4", "space_group": "P2/m", "property": "optical response and colour of a metal", "method": {"name": "r²SCAN", "program": "dft", "known_error": "In our tests on 21 metals, its reflectance near 633 nm missed the measured one by 4 percentage points in the median, but by 19 to 28 in copper, TiN and AuAl₂, and in an earlier test by 38 in VN."}, "notes": ["The spectrum is that of independent particles, without local fields or spin–orbit coupling. The free electrons' damping isn't calculated, but taken as 0.1 eV. The transitions between bands are smeared by 0.1 eV, and their lifetimes, which would smooth peaks and dips, are left out.", "The lowest plasmon is taken as the first energy at which ε₁ rises through zero with an ε₂ under 2, or under 5 if that zero is sharp. The strongest peak of energy loss can lie far higher."], "structure": {"cell": {"a": 5.323, "b": 3.104, "c": 5.5, "beta": 108.8}, "sites": [["Mg", "1a", 0, 0, 0], ["Hf", "1e", 0.5, 0.5, 0], ["Nb", "1f", 0, 0.5, 0.5], ["Nb", "1g", 0.5, 0, 0.5], ["N", "2m", 0.2468, 0, 0.7569], ["N", "2n", 0.2476, 0.5, 0.2473]], "relaxed_in": "r²SCAN", "starting_structure": "a calculated one from the Alexandria database"}, "values": {"unscreened_plasma_energy_of_free_electrons_eV": 5.61, "least_unscreened_plasma_energy_over_polarisations_eV": 3.59, "polarisation_of_plasmon_and_onset": "in the direction in which the crystal conducts best", "lowest_plasmon_eV": 2.49, "interband_onset_eV": null, "width_of_clear_window_above_plasmon_eV": 0.0, "reflectance_percent": {"450 nm": 35, "550 nm": 58, "633 nm": 69, "650 nm": 70}, "permittivity_at_633_nm": {"ε1": -2.7, "ε2": 7.7}, "interband_ε2": {"0.5 eV": 35, "0.75 eV": 35, "1 eV": 12, "1.25 eV": 5.8, "1.5 eV": 3.6, "2 eV": 6.9, "3 eV": 8.5, "5 eV": 4.1}, "plasmonic_quality_−ε1/ε2_at_633_nm": 0.35, "colour_CIELAB": {"L*": 80, "a*": 2, "b*": 24, "C*": 24}, "sunlight_absorbed_by_an_opaque_piece_percent": 37, "daylight_through_a_10_nm_film_percent": 58, "width_of_hyperbolic_range_eV": 0.65, "absorption_of_a_small_sphere_in_water_um2_per_um3": {"400 to 700 nm": 33, "700 to 1350 nm": 4.0}, "mean_interband_ε2_from_800_to_2500_nm": 17}, "ground_state": {"method": "r²SCAN", "program": "dft", "energy_above_hull_meV_per_atom": 100, "magnetic_order": "none"}, "notes_on_the_results": {"notes": ["A reflectance is a flat surface's at normal incidence, and the colour is that of its mirror reflection in daylight. They and ε are means over polarisations. The film is free-standing, and the sunlight is AM1.5G. The sphere is far smaller than the wavelength, and a value for a range is a mean over photon energy.", "The crystal is so anisotropic that the film is calculated from the whole tensor of ε, and not from its mean. The film's value is the daylight that passes through flat grains which are much wider than the wavelength, averaged over all their orientations, for unpolarised light that falls face on. A single crystal 10 nm thick would pass 46 to 70%, depending on its orientation. A film whose grains are far smaller than its thickness would pass 54%, by Bruggeman's effective medium. We haven't tested either model of the grains against a measured film, and grains of a size between them can give a value outside both.", "The free electrons' plasma energy is 5.61 eV (6.9 along b, 5.9 along a and 3.6 perpendicular to the ab plane). The plasmon is given for light polarised in the direction in which the crystal conducts best. With the transitions between bands, the lowest plasmon lies at 2.49 eV, where that polarisation's ε₁ rises through zero and ε₂, with the free electrons' part, is 1.5.", "Up to 8 eV, the mean ε₂ of the transitions between bands has local peaks of 7.2 at 2.0 eV and 8.9 at 2.9 eV. For light polarised in the direction in which the crystal conducts best, the ε₂ of the transitions between bands is already over 1 at 0.3 eV, the lowest energy that is looked at, so no onset is given. But it falls under 1 higher up. Counting only energies below 5 eV, it stays there longest from 1.88 eV, and that stretch ends at 2.41 eV. It is over 1 at the plasmon, so no clear window, in which it would stay under 1, opens there.", "At 633 nm, by axis, ε is −11 + 6.3i along a, −8.1 + 1.6i along b and 11 + 15i perpendicular to the ab plane. Depending on the polarisation, the reflectance runs from 45 to 89%, a contrast of 44 points.", "Between 0.5 and 5 eV, a small sphere of it in water absorbs with its most prominent peak at 2.24 eV, where its cross-section for each volume is 78 μm² per μm³ and ε is −3.5 + 1.2i for the polarisation that absorbs most. The sphere's plasmon needs ε₁ near −3.5 and a small ε₂.", "From 1.25 eV to 1.90 eV the crystal is hyperbolic: ε₁ is negative for one polarisation and positive for another, and in both larger in size than ε₂. The loss matters least at 1.68 eV, where ε is −15 + 2.2i along b and 12 + 4.2i nearly perpendicular to the ab plane. Its lower end is set by the positive ε₁, and just beyond it ε is 3.8 + 3.9i perpendicular to the ab plane. Its upper end is set by the positive ε₁, and just beyond it ε is 14 + 15i nearly perpendicular to the ab plane. The next widest such range is from 2.15 to 2.68 eV."]}, "run_times": {"this_property": ["r²SCAN single point with independent-particle optics (8 atoms, 686 k-points, 88 bands, k·p interpolation between the k-points): 2.6 min on 4 vCPUs (Intel Xeon)."]}}